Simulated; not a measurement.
{"formula": "Ca5AgIn4", "space_group": "P4/mmm", "property": "orbital make-up of the electronic states", "method": {"name": "r²SCAN, with Löwdin's projections of the states", "program": "our DFT code", "known_error": "In our tests on 61 crystals, our DFT code and VASP agreed within 0.05 eV on a centre and 1 point on a share nine times in ten, but another choice of orbitals often changes a share by 10 to 60% of itself, and typically moves a centre by 0.1 eV, or by 0.3 for an early metal's d and 0.7 for a metal's p."}, "notes": ["Our DFT code projects the states on free atoms' orbitals, made orthogonal by Löwdin's method, and our own script averages over energy, so counts and shares are approximate.", "A shell's centre is the mean energy of the middle 80% of its filled states, over all its element's atoms, and its marks are the means around their 10% and 90% points. Its count includes its share of the bonds, so a formally empty shell has one too.", "Energies are from the Fermi level, and states are counted down to −12 eV, or −17 for In 5s and In 5p. A shell may have gaps between its marks, so its centre is a mean and needn't be a level. Weight in a distant band can pull a mark far out, and the centre too.", "Densities of states are of both spins, and are converged to about 5%, except beside narrow peaks and in dips. Those at the Fermi level are averaged over about 0.1 eV, so beside a steep edge they take in its tail.", "The rest of the states lies in shells that aren't named, such as most elements' outer s, or in no orbital, as between the atoms. Most metals' empty p shells aren't projected on, so their neighbours' counts and shares take in part of that weight.", "The empty d shell of Ca is projected on for the shares, and not for the counts.", "The d shell of Ca is wide enough to take in part of the neighbours' states, so its weight at the Fermi level can be too high.", "These states are calculated without spin–orbit coupling, which would split In 5p."], "structure": {"cell": {"a": 3.806, "c": 19.089}, "sites": [["Ca", "1a", 0, 0, 0], ["Ca", "2g", 0, 0, 0.203], ["Ca", "2g", 0, 0, 0.406], ["Ag", "1d", 0.5, 0.5, 0.5], ["In", "2h", 0.5, 0.5, 0.1025], ["In", "2h", 0.5, 0.5, 0.3035]], "relaxed_in": "r²SCAN", "starting_structure": "a calculated one from the Alexandria database"}, "values": {"filled_shells": {"Ag 4d": {"electrons_per_atom": 9.9, "centre_eV": -4.86, "lower_mark_eV": -5.1, "upper_mark_eV": -4.6}, "In 5s": {"electrons_per_atom": 1.6, "centre_eV": -5.28, "lower_mark_eV": -6.7, "upper_mark_eV": -2.4}, "In 5p": {"electrons_per_atom": 2.8, "centre_eV": -1.57, "lower_mark_eV": -4.3, "upper_mark_eV": -0.4}}, "states_at_the_fermi_level_per_eV_per_atom": 0.48, "mean_states_per_eV_per_atom_in_ranges_from_the_fermi_level": {"−1.5 to 0 eV": 0.55, "−0.3 to 0 eV": 0.46, "0 to 0.3 eV": 0.5, "0 to 1.5 eV": 0.49}, "shares_at_the_fermi_level_percent": {"In 5p": 41, "Ca 3d": 40, "In 5s": 4, "Ag 4d": 1, "the rest": 14}, "states_at_the_fermi_level_per_eV_per_atom_of_its_element": {"Ca 3d": 0.39, "Ag 4d": 0.026, "In 5s": 0.048, "In 5p": 0.49}}, "ground_state": {"method": "r²SCAN", "program": "our DFT code", "energy_above_hull_meV_per_atom": 15, "magnetic_order": "none"}, "notes_on_the_results": {"notes": ["Within 1.5 eV of the Fermi level the density of states, per eV and atom and averaged over about 0.1 eV, is highest (0.71) at −1.45 eV. Within 1.5 eV of the Fermi level it is lowest (0.42) at +0.80 eV."]}, "run_times": {"this_property": ["Our DFT code, r²SCAN single point with density of states, 2 runs (10 atoms, 243 k-points, 1,156-point k-mesh for the density of states): 17 to 18 s each on 16 vCPUs (AMD EPYC).", "Of these, the runs added for the analysis of the shells (methods run: r²SCAN) used 4.8 vCPU-minutes.", "Of these, the runs added for the analysis of the Fermi level (methods run: r²SCAN) used 4.5 vCPU-minutes.", "A calculation may also rest on runs that weren't added for it."]}}